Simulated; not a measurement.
{"film": "amorphous Zr₂Al₂O₇", "guest": "Sc", "charge": "+3", "method": "Plane-wave PAW DFT in our DFT code, at Γ, in fixed periodic cells with one added atom of the guest. Many starts were proposed by a learned potential, and r²SCAN found every structure here, with a cutoff of 330 eV, coarse grids and a held total spin. Energies are single points at those structures, with a free spin and the program's search for lower electronic states, in r²SCAN, r²SCAN+rVV10 and PBEsol at 570 eV, and in HSE06 and DD-PBE0 at 510 eV. (The cutoffs are smooth, and the program's warnings quote their upper ends, 10% higher.) Another method may prefer another site, spin or path than r²SCAN's. DD-PBE0 is PBE0 with 1/ε∞ of exact exchange, here 0.26. A full shell with a wide gap was tested for a magnetic state only in r²SCAN. There is no spin–orbit coupling, and no thermal or zero-point term. A cell's highest filled and lowest empty Kohn–Sham levels are given where they lie at the guest, shifted for its images, which can put them outside the gap.", "cells": "The film is modelled by 6 periodic cells, with no surface, which were chosen from 8 for a low energy and a wide gap. First the learned potential PET-MAD-S 1.6 quenched them from the melt at a median rate of about 60 K/ps, with springs to keep hot anions from pairing. r²SCAN, in an earlier build of our DFT code, then aged each by keeping whichever of over 100 local disturbances lowered it, and r²SCAN+rVV10 relaxed it to zero stress. This record uses 2 of them.", "check_against_measurements": "This film and charge haven't been checked. In the method's main check, which it missed, singly charged ions' barriers in SiO₂ and As₂Se₃ were about a quarter too low. Six looser comparisons were from 56% too low to 31% too high, and four disputed or doubtful measurements were missed by factors of 2 to 9.", "known_errors": "Cells' barriers scatter by a median 21% of their mean. A missed chain leaves a barrier too high, and a missed site too low. Searched twice as hard from another seed, 11 barriers under 2.8 eV moved by a mean of 7% (37% at worst). Higher ones are usually too high: 11 moved by a mean of 12% (39% at worst), mostly downwards. The RPA, at r²SCAN's structures, differed from 113 full shells' barriers by a mean of 4%, and VASP's r²SCAN from 14 barriers by 1%. In cells four times as large, 9 barriers at charge +1 moved by a mean of 1.4%, and 3 other saddles weren't found again. Real films have rarer and deeper traps, and other defects, than a few small cells do.", "film_alone": {"atoms_in_a_cell": {"Al": 20, "O": 70, "Zr": 20}, "density_g_per_cm3": 4.74, "r²SCAN_permittivity_at_Γ_as_a_median_of_three_cells": {"static": 15.85, "optical": 3.91}, "gap_at_Γ_eV": {"r²SCAN": 4.27, "r²SCAN+rVV10": 4.26, "PBEsol": 3.74, "HSE06": 5.4, "DD-PBE0": 6.26}}, "definitions": "A cell's barrier is the highest top on the lowest chain of hops found that takes the guest from its lowest site to a site at least 10 Å away, and counts from the lowest site. The search, in r²SCAN, pulled the guest from the low sites in many directions, ran elastic bands between some of them, converged the saddles that mattered, and relaxed to both sides of each. The other methods were run only at the first site and r²SCAN's one or two highest tops, so they can miss their own highest. It's that atom's own barrier, with no field and no other defect. The charge is the whole cell's, and the barrier has no correction for its images. The film's strain energy is that of its atoms as they stand, with the guest taken away, over the untouched film. Its lasting change compares the last site with the first, each emptied and relaxed. Two of the film's atoms count as bonded up to 0.33 Å over their covalent radii's sum, unless both are Si, Ge, B or P and they share two or more N, O or C neighbours. A bond is listed as broken or made only if their distance also changes by over 0.5 Å, and a metal's contacts with metals, Si or Ge aren't listed.", "this_charge's_mean_energy_over_the_stablest_at_mid-gap_eV": {"r²SCAN": 0.0, "HSE06": 0.0}, "methods_spread_percent_of_r²SCAN's": 7, "methods_agree_on_the_cells'_order": true, "rates": {"about": "log₁₀ of the rate a second of such a move, from each method's mean barrier, with an assumed prefactor of 10¹³ a second, no field, and the film and the charge unchanged. An error of 0.2 eV is 1.5 powers of ten at 400 °C.", "100 °C": {"r²SCAN": -38.3, "r²SCAN+rVV10": -38.6, "PBEsol": -34.9, "HSE06": -37.5, "DD-PBE0": -37.8, "r²SCAN's_slowest_and_fastest_cells": [-43.3, -33.3]}, "400 °C": {"r²SCAN": -15.5, "r²SCAN+rVV10": -15.6, "PBEsol": -13.6, "HSE06": -15.0, "DD-PBE0": -15.2, "r²SCAN's_slowest_and_fastest_cells": [-18.2, -12.7]}}, "by_cell": {"cell 2": {"search": "10 paths that a learned potential proposed, 209 pulls and 10 bands met 178 sites and 51 converged saddles, in 12,794 force calls, of which the last 5,274 gained little or nothing.", "r²SCAN": {"lowest_site": {"film's_bonds_changed": {"broken": {"Al–O": 2, "Zr–O": 8}, "made": {"Al–O": 4, "Zr–O": 8}}, "neighbours_Å": "O 1.98, O 2.01, O 2.16, O 2.16, O 2.17, O 2.17", "guest's_Bader_charge_e": 2.12, "cell's_moment_μB": 0, "film's_strain_energy_eV": 5.57, "atoms_within_3.6_Å_of_the_guest_xyz": "O 1.04 1.01 -1.35; O -1.33 1.42 0.50; O -0.61 -1.62 1.28; O -1.49 -0.05 -1.57; O 1.75 -1.26 -0.25; O 1.17 0.29 1.81; Al -2.51 1.16 -0.80; Zr 0.74 -2.93 0.55; Zr 2.83 0.10 -1.81; Zr 0.31 -1.15 3.23; Al -1.25 -0.63 -3.18; Al 1.29 2.63 -1.91; Zr 3.18 -0.74 1.26; Zr -1.71 2.00 2.36; O 3.29 1.23 0.52"}, "highest_top": {"distance_from_the_lowest_site_Å": 4.2, "film's_bonds_changed_since_then": {"broken": {"Al–O": 3, "Zr–O": 10}, "made": {"Al–O": 2, "Zr–O": 9}}, "neighbours_Å": "O 1.93, O 1.99, O 2.07, O 2.14, O 2.75, O 2.84, O 2.90", "guest's_Bader_charge_e": 2.08, "cell's_moment_μB": 0, "lowest_empty_level": {"over_the_film's_valence_edge_eV": 3.11, "share_on_the_guest": 0.54}, "film's_strain_energy_eV": 6.36}, "hops": [{"top_eV": 3.26, "neighbours_at_the_top_Å": "O 1.94, O 2.01, O 2.10, O 2.12, O 2.15, O 2.65", "next_site_eV": 2.12, "guest_moves_Å": 2.5, "film's_largest_move_Å": 3.5, "lesser_sites_passed": 7}, {"top_eV": 2.75, "neighbours_at_the_top_Å": "O 1.99, O 2.00, O 2.02, O 2.06, O 2.14, O 2.95", "next_site_eV": 1.68, "neighbours_there_Å": "O 2.08, O 2.09, O 2.10, O 2.12, O 2.15, O 2.27, O 2.52", "guest_moves_Å": 2.6, "film's_largest_move_Å": 1.7, "lesser_sites_passed": 3}, {"top_eV": 4.17, "neighbours_at_the_top_Å": "O 1.93, O 1.99, O 2.07, O 2.14, O 2.75, O 2.84, O 2.90", "next_site_eV": 2.23, "neighbours_there_Å": "O 1.97, O 2.04, O 2.09, O 2.14, O 2.15, O 2.22", "guest_moves_Å": 2.7, "film's_largest_move_Å": 2.0, "lesser_sites_passed": 3}, {"top_eV": 2.68, "neighbours_at_the_top_Å": "O 1.97, O 2.00, O 2.09, O 2.15, O 2.23, O 2.57, O 2.86, O 2.92", "next_site_eV": 1.1, "neighbours_there_Å": "O 1.99, O 2.08, O 2.10, O 2.13, O 2.17, O 2.21", "guest_moves_Å": 1.3, "film's_largest_move_Å": 1.1, "lesser_sites_passed": 4}, {"top_eV": 3.88, "next_site_eV": 1.25, "guest_moves_Å": 4.3, "film's_largest_move_Å": 0.9, "lesser_sites_passed": 3}, {"top_eV": 3.82, "next_site_eV": 2.85, "guest_moves_Å": 3.7, "film's_largest_move_Å": 1.2}], "film's_bonds_changed_at_the_end": {"broken": {"Al–O": 13, "Zr–O": 14}, "made": {"Al–O": 13, "Zr–O": 12}}, "lasting_change_in_the_film_eV": -1.71}}}, "run_times": ["further relaxations at one charge, in r²SCAN at the searches' cutoff, in our DFT code, 2 runs (111 atoms): 74 to 105 s each on one H100.", "a stretch of the search for hops, in r²SCAN at the searches' cutoff, in our DFT code, 7 runs (111 atoms): 297 to 1,011 s each on one H100.", "searches for saddles and their ends with a learned potential, and not DFT, 6 runs (111 atoms): 550 to 872 s each on one shared H100.", "saddles from proposed paths, in r²SCAN at the searches' cutoff, in our DFT code, 3 runs (111 atoms): 95 to 240 s each on one H100.", "bands that could complete a lower chain, in r²SCAN at the searches' cutoff, in our DFT code, 2 runs (111 atoms): 48 to 59 s each on one H100.", "relaxations of the film with the guest taken out, in r²SCAN at the searches' cutoff, in our DFT code, 3 runs (110 atoms): 197 to 553 s each on 4 vCPUs (AMD EPYC 9755).", "single points in r²SCAN, with the search for lower states, in our DFT code, 9 runs (110 to 111 atoms): 67 to 595 s each on 8 vCPUs (AMD EPYC 9755).", "single points in r²SCAN, then r²SCAN+rVV10, then PBEsol, with the search for lower states, in our DFT code, 4 runs (111 atoms): 122 to 164 s each on 8 vCPUs (AMD EPYC 9755).", "single points in HSE06, then DD-PBE0, with the search for lower states, in our DFT code, 4 runs (111 atoms): 16 to 26 s each on one H100."]}